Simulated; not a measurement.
{"formula": "In6ICl5", "space_group": "C2/m", "property": "relaxed structure and formation energy", "method": {"name": "r²SCAN+rVV10", "program": "dft"}, "notes": ["The values with spin–orbit coupling rest on a further run, with no atom moved. All the others leave it out.", "The hull is built from a list of measured and predicted phases of these elements, in the same method. Most of those were relaxed by a learned potential and then loosely by DFT, which in a few left the potential's cell as it was.", "A label such as In1 counts that element's sites, in the structure's order.", "The formation energy is relative to fcc In, solid I₂ and Cl₂ molecules.", "Our list of phases has no other structure of this formula, so none was compared.", "The gap of a halide in r²SCAN+rVV10 is typically 25 to 35% too narrow, by our tests."], "structure": {"cell": {"a": 6.766, "b": 14.916, "c": 8.112, "beta": 116.33}, "sites": [["In", "4i", 0.3079, 0, 0.7621], ["In", "8j", 0.208, 0.3256, 0.7259], ["I", "2a", 0, 0, 0], ["Cl", "2d", 0, 0.5, 0.5], ["Cl", "4g", 0, 0.3025, 0], ["Cl", "4h", 0, 0.1276, 0.5]], "relaxed_in": "r²SCAN+rVV10", "before_relaxation": {"source": "a calculated one from the Alexandria database", "space_group": "C2/m", "cell": {"a": 7.822, "b": 14.331, "c": 8.008, "beta": 111.6}, "sites": [["In", "4i", 0.2693, 0, 0.7399], ["In", "8j", 0.2325, 0.3246, 0.7398], ["I", "2a", 0, 0, 0], ["Cl", "2d", 0, 0.5, 0.5], ["Cl", "4g", 0, 0.3115, 0], ["Cl", "4h", 0, 0.143, 0.5]]}}, "values": {"formation_energy_eV_per_atom": -0.863, "energy_above_hull_meV_per_atom": 66, "cohesive_energy_eV_per_atom": 2.85, "band_gap_eV": 1.12, "gap_is_direct": true, "least_direct_gap_eV": 1.12, "density_g_per_cm3": 4.49, "volume_Å3_per_atom": 30.57, "magnetic_order": "none", "formation_energy_with_spin_orbit_eV_per_atom": -0.854, "band_gap_with_spin_orbit_eV": 1.1, "least_direct_gap_with_spin_orbit_eV": 1.1, "dimensions_of_bonding": 3, "is_polar": false, "nearest_neighbours_Å": {"In–Cl": 2.92, "In–I": 3.41}, "neighbours": {"In1": "5 Cl (2 at 2.92, 1 at 2.94 and 2 at 3.44 Å), 1 I at 3.41 Å and 1 In at 3.57 Å", "In2": "5 Cl at 2.93 to 3.43 Å, 1 I at 3.42 Å and 1 In at 3.49 Å", "I": "6 In (2 at 3.41 and 4 at 3.42 Å)", "Cl1": "6 In (2 at 2.94 and 4 at 3.13 Å)", "Cl2": "6 In (2 at 2.93, 2 at 3.13 and 2 at 3.44 Å)", "Cl3": "6 In (2 at 2.92, 2 at 3.31 and 2 at 3.43 Å, the nearest two 99° apart)"}, "lowest_mixture_of_other_formulas": [{"formula": "In7Cl9", "space_group": "Pa-3", "share_of_atoms": 0.741, "formation_energy_eV_per_atom": -1.137, "structure_is_from": "the Materials Project"}, {"formula": "InI", "space_group": "Cmcm", "share_of_atoms": 0.167, "formation_energy_eV_per_atom": -0.522, "structure_is_from": "the Materials Project"}, {"formula": "In", "share_of_atoms": 0.093}], "energy_above_that_mixture_meV_per_atom": 66}, "notes_on_the_results": {"notes": ["DFT reaches this structure both by itself and after a learned potential has taken the relaxation's first steps. No distortion of lower symmetry was looked for, except any that an order of spins or orbitals brings, so the crystal may be unstable against one.", "Through its 1 I and 5 Cl, each In shares edges with 12 In, and corners with 6 In (In–Cl/I–In 156 to 180°).", "No moments survive from a start with parallel spins.", "The band gap is direct, at Γ."], "on_the_method": {"known_error": "On compounds with a large volume per atom in our tests, it missed measured formation enthalpies by 0.06 eV per atom and volumes by 1.7% on average. Its competing phases and elements may have used any of our builds. Put on one zero, their energies agreed within 0.13 meV per atom in nine of ten, but about one magnetic run in fifty ended in another state."}}, "run_times": {"relaxation_and_ground_state": ["The learned potential PET-MAD, first guess at the structure, which DFT may not use (12 atoms): 18 s on 4 vCPUs (AMD EPYC).", "r²SCAN+rVV10 single point, 3 runs (12 atoms): from 11 s (20 k-points) to 31 s (36 k-points, spin-polarised) on 4 vCPUs (Intel Xeon), summing to 69 s.", "r²SCAN+rVV10 relaxation, 5 runs (12 atoms): from 8 s (20 k-points, 5 steps) to 18 s (36 k-points, 10 steps) on 16 vCPUs (Intel Xeon), summing to 70 s.", "r²SCAN+rVV10 single point with band energies, 2 runs (12 atoms, 40 k-points): 10 s (bands at 76 k-points) and 12 s (bands at 30 k-points) on 16 vCPUs (Intel Xeon).", "r²SCAN+rVV10+SOC single point with band energies (12 atoms, 20 k-points, bands at 9 k-points): 12 s on 16 vCPUs (Intel Xeon).", "Together these used 34 vCPU-minutes."]}}